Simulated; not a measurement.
{"formula": "YGaSn2", "space_group": "P4/mmm", "property": "plasma frequency and Fermi velocity", "method": {"name": "r²SCAN", "program": "The DFT code and BoltzTraP2 26.3.1", "known_error": "In our tests on 28 metals, its plasma frequencies missed the measured ones by 13% in the median and were mostly too high, most of all in the magnets Fe and FeSn, at 1.7 and 2.6 times the measured."}, "notes": ["BoltzTraP2 interpolated the bands from 3480 irreducible k-points. The sums over the Fermi surface are at 300 K, without spin–orbit coupling. The plasma frequency is Drude's, unscreened. All electrons are taken to have one mean free path λ, which isn't calculated. Correlations that make electrons heavier are left out.", "The remaining notes are on the crystal's structure and ground state.", "r²SCAN puts grey tin, the reference for Sn, about 0.1 eV per atom too far below white tin, the metal (against the real difference in Mehl et al., arXiv:2010.07168). So a metal's formation energy can be about 0.1 eV too high for each Sn atom, as our fit to measured intermetallics also finds, with a wide scatter. That changes its energy above the hull only where elemental Sn is a competing phase."], "structure": {"cell": {"a": 4.491, "c": 4.709}, "sites": [["Y", "1a", 0, 0, 0], ["Ga", "1c", 0.5, 0.5, 0], ["Sn", "2e", 0, 0.5, 0.5]], "relaxed_in": "r²SCAN", "starting_structure": "a calculated one from the Alexandria database"}, "values": {"plasma_frequency_eV": 6.29, "rms_fermi_velocity_1e5_m_per_s": 9.71, "resistivity_times_mean_free_path_1e-16_ohm_m2": 13.0, "lowest_plasma_frequency_eV": 5.17, "highest_plasma_frequency_eV": 6.78, "resistivity_times_mean_free_path_along_best_axis_1e-16_ohm_m2": 11.5, "resistivity_times_mean_free_path_along_worst_axis_1e-16_ohm_m2": 17.6}, "ground_state": {"method": "r²SCAN", "program": "dft", "energy_above_hull_meV_per_atom": 80, "magnetic_order": "none"}, "notes_on_the_results": {"notes": ["The plasma frequency is 6.78 eV in the ab plane and 5.17 along c, with a root mean square of 6.29. On their own k-mesh, these sums have 0.38 states per eV and atom at the Fermi level.", "The resistivity times λ is 11.5 × 10⁻¹⁶ Ω m² in the ab plane and 17.6 along c, with a harmonic mean of 13.0."]}, "run_times": {"this_property": ["r²SCAN single point with band energies, 7 runs (4 atoms, 432 k-points): from 8 s (bands at 90 k-points) to 15 s (bands at 320 k-points) on 4 vCPUs (AMD EPYC), summing to 88 s.", "r²SCAN single point with band energies, 2 runs (4 atoms, 432 k-points): 13 s (bands at 1,320 k-points) and 27 s (bands at 3,480 k-points) on 16 vCPUs.", "BoltzTraP2, band interpolation and Boltzmann transport, 4 runs (4 atoms, 3 bands): from 7 s (90 irreducible k-points) to 16 s (1,320 irreducible k-points) on 4 vCPUs (AMD EPYC), summing to 37 s.", "BoltzTraP2, band interpolation and Boltzmann transport (4 atoms, 3 bands, 3,480 irreducible k-points): 65 s on 32 vCPUs (AMD EPYC).", "Together these used 54 vCPU-minutes."]}}